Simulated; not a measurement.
{"formula": "Cs4GeS4", "space_group": "P4_2/nmc", "property": "relaxed structure and formation energy", "method": {"name": "r²SCAN+rVV10", "program": "dft"}, "notes": ["A learned potential took the relaxation's first steps, and DFT finished it. No distortion of lower symmetry was looked for, except any that an order of spins or orbitals brings, so the crystal may be unstable against one.", "The hull is built from a list of measured and predicted phases of these elements, in the same method. Most of those were relaxed by a learned potential and then loosely by DFT, which in a few left the potential's cell as it was.", "The formation energy is relative to bcc Cs, diamond Ge and orthorhombic S₈.", "The gap in r²SCAN+rVV10 is typically 20 to 30% too narrow, by our tests."], "values": {"formation_energy_eV_per_atom": -1.273, "energy_above_hull_meV_per_atom": 16, "cohesive_energy_eV_per_atom": 3.44, "band_gap_eV": 2.91, "gap_is_direct": false, "least_direct_gap_eV": 2.96, "density_g_per_cm3": 3.78, "volume_Å3_per_atom": 35.78, "magnetic_order": "none", "dimensions_of_bonding": 3, "is_polar": false, "nearest_neighbours_Å": {"Ge–S": 2.23, "Cs–S": 3.49}, "neighbours": {"Cs": "6 S at 3.49 to 3.79 Å and 1 Ge at 3.64 Å", "Ge": "4 S at 2.23 Å [GeS₄ tetrahedron]", "S": "1 Ge at 2.23 Å and 6 Cs at 3.49 to 3.79 Å"}, "lowest_mixture_of_other_formulas": [{"formula": "Cs3GeS3", "space_group": "C2/m", "share_of_atoms": 0.778, "formation_energy_eV_per_atom": -1.259, "structure_is_by_analogy": true}, {"formula": "Cs2S2", "space_group": "Pbam", "share_of_atoms": 0.222, "formation_energy_eV_per_atom": -1.16, "structure_is_by_analogy": true}], "energy_above_that_mixture_meV_per_atom": -36}, "structure": {"origin_choice": 2, "cell": {"a": 9.515, "c": 7.113}, "sites": [["Cs", "8g", 0.25, 0.0315, 0.597], ["Ge", "2a", 0.75, 0.25, 0.75], ["S", "8g", 0.25, 0.5546, 0.0767]], "relaxed_in": "r²SCAN+rVV10", "before_relaxation": {"source": "a calculated one from the Alexandria database", "space_group": "P4_2/nmc", "origin_choice": 2, "cell": {"a": 9.69, "c": 7.311}, "sites": [["Cs", "8g", 0.25, 0.0268, 0.5948], ["Ge", "2a", 0.75, 0.25, 0.75], ["S", "8g", 0.25, 0.5562, 0.078]]}}, "notes_on_the_results": {"notes": ["The crystal lies 16 meV per atom above another structure of this formula, one built by analogy with a form of K₄GeS₄, in space group P-43n. That structure has a formation energy of −1.289 eV per atom and 36.2 Å³ per atom, and is listed with 72 atoms in its primitive cell. On its own mesh of k-points, that structure's gap is 3.1 eV in r²SCAN+rVV10.", "The Cs₂S₂ in the mixture lies 13 meV per atom below a measured form, which is in space group Immm (COD 1529661).", "The relaxed crystal is itself among the listed phases, one from Alexandria.", "No moments survive from a start with parallel spins.", "The band gap is indirect, from Γ to a point near k = (0, 0, 0.34). The least direct gap lies at a point near k = (0, 0, 0.34). Here k is in the reciprocal axes of the conventional cell."], "on_the_method": {"known_error": "On compounds with a large volume per atom in our tests, it missed measured formation enthalpies by 0.06 eV per atom and volumes by 1.7% on average. Its competing phases and elements may have used any of our builds. Put on one zero, their energies agreed within 0.13 meV per atom in nine of ten, but about one magnetic run in fifty ended in another state."}}, "run_times": {"relaxation_and_ground_state": ["The learned potential PET-MAD, first guess at the structure, which DFT may not use (18 atoms): 12 s on 4 vCPUs (AMD EPYC).", "r²SCAN+rVV10 single point (18 atoms, 16 k-points, spin-polarised): 18 s on 4 vCPUs (AMD EPYC).", "r²SCAN+rVV10 relaxation, 2 runs (18 atoms): 7 s (72 k-points, 2 steps) and 15 s (16 k-points, 6 steps) on 16 vCPUs.", "r²SCAN+rVV10 single point with band energies, 3 runs (18 atoms, 16 k-points): from 5 s (bands at 11 k-points) to 15 s (bands at 31 k-points) on 16 vCPUs, summing to 32 s.", "Together these used 16 vCPU-minutes."]}}